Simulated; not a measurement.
{"formula": "LiCrSnF6", "space_group": "P312", "property": "effective masses", "method": {"name": "r²SCAN+U without spin–orbit coupling or phonons, as the bare bands' conductivity masses, averaged over each edge's carriers at 300 K", "program": "The DFT code and BoltzTraP2 26.3.1", "known_error": "We have no test on magnets, whose masses depend strongly on the functional and the U."}, "notes": ["A carrier's mass is the harmonic mean over directions.", "The distance to the next band is the least at one k-point, among the states within 0.1 eV of the edge.", "A density-of-states mass is that of one band with both spins which would hold as many carriers.", "Spin–orbit coupling on its heavy atoms can change the masses markedly.", "The moments are held in their order, which a real crystal may have lost at 300 K. Another order, even of nearly the same energy, can halve or double a heavy mass.", "These masses can depend strongly on the U, and with the same U two codes differed by a quarter in one of our tests. Real carriers in such a crystal may hop as small polarons, which are left out.", "Coordinates of k are in the reciprocal axes of the conventional cell.", "The remaining notes are on the crystal's structure and ground state.", "In our tests on five chlorides and bromides, the gap in r²SCAN with a U was up to 1.5 eV too narrow. We have tested no fluoride, whose gap may be several eV too narrow.", "r²SCAN+U can choose the wrong magnetic order, or give one to a crystal that really has none."], "caution": "The crystal's structure or ground state is in some doubt; see the notes after the results.", "values": {"electron_mass_mₑ": 1.9, "electron_masses_by_direction_mₑ": {"in the ab plane": 2.2, "along c": 1.5}, "electron_density_of_states_mass_mₑ": 1.8, "effective_density_of_conduction_states_at_300_K_per_cm3": 6.3e+19, "conduction_bottom_at": "near k = (0.34, 0.31, 0.36)", "distance_to_the_next_conduction_band_of_its_spin_eV": 0.54, "distance_to_the_conduction_bottom_of_the_other_spin_eV": 0.93, "hole_mass_mₑ": 2.1, "hole_masses_by_direction_mₑ": {"in the ab plane": 3.0, "along c": 1.4}, "hole_density_of_states_mass_mₑ": 2.2, "effective_density_of_valence_states_at_300_K_per_cm3": 8.4e+19, "valence_top_at": "near k = (0.66, −0.33, 0.13)", "distance_to_the_next_valence_band_of_its_spin_eV": 0.75, "distance_to_the_valence_top_of_the_other_spin_eV": 0.37}, "structure": {"cell": {"a": 5.161, "c": 5.166}, "sites": [["Li", "1a", 0, 0, 0], ["Cr", "1c", "1/3", "2/3", 0], ["Sn", "1f", "2/3", "1/3", 0.5], ["F", "6l", 0.0384, 0.3487, 0.7915]], "relaxed_in": "r²SCAN+U (U = 1 eV on Cr)", "starting_structure": "a calculated one from the Alexandria database"}, "ground_state": {"method": "r²SCAN+U", "program": "dft", "energy_above_hull_meV_per_atom": 24, "magnetic_order": "ferromagnetic", "kind_of_order_is_decided_in_this_method": false}, "notes_on_the_results": {"notes": ["The remaining notes are on the crystal's structure and ground state.", "The magnetic order is undecided, since the lowest states are too close to rank with confidence.", "The gap depends on the order: in r²SCAN+U and on the same k-points, another state, with opposed spins and no net moment, has a gap that is 0.34 eV wider."]}, "run_times": {"this_property": ["r²SCAN+U single point with band energies, 5 runs (9 atoms, 8×8×8 k-mesh, spin-polarised): from 17 s (bands at 65 k-points) to 29 s (bands at 320 k-points) on 16 vCPUs (Intel Xeon), summing to 1.8 min.", "r²SCAN+U single point with band energies (9 atoms, 8×8×8 k-mesh, bands at 2 k-points, spin-polarised): 26 s on 4 vCPUs (Intel Xeon).", "BoltzTraP2, band interpolation and Boltzmann transport (9 atoms, 4 bands, 334 irreducible k-points): 5 s on 4 vCPUs (AMD EPYC).", "Together these used 31 vCPU-minutes."]}}